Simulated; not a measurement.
{"formula": "BiGaIr2S6", "space_group": "P2_1/m", "property": "point defect", "of": {"defect": "Ga vacancy"}, "method": {"name": "r²SCAN supercell at one k-point, searched from several starting structures in PBEsol, corrected for its size, and set against HSE06's band edges", "program": "VASP 6.6.1, with our DFT code for the band edges and the permittivity, and pydefect 0.10.1 for the correction"}, "notes": ["Charges from +1 to −3 were calculated, in a supercell of 60 atoms whose images lie 10.6 Å apart. There, at one mean-value k-point, away from Γ, VASP relaxed 34 defect structures with PBEsol, and then, with r²SCAN, the best at each charge that the defect held. A relaxation stops, often at its first step in the second functional, once it is predicted to gain under 4 meV more in the first or 8 meV in the second, and that gain is counted. One that runs out of steps may have up to 50 meV left. The size correction (after Kumagai and Oba) uses a static permittivity of 13 to 26 by axis.", "Each charge's spin was chosen at a k-point that splits degenerate levels, and in PBEsol unless another came close there, so a higher one may be the true one."], "caution": "Some of these results are doubtful; see the notes after them.", "structure": {"cell": {"a": 10.56, "b": 3.683, "c": 11.565, "beta": 116.24}, "sites": [["Bi", "2e", 0.0995, 0.25, 0.372], ["Ga", "2e", 0.6623, 0.25, 0.9211], ["Ir", "2e", 0.2516, 0.25, 0.7526], ["Ir", "2e", 0.4572, 0.25, 0.3532], ["S", "2e", 0.0499, 0.25, 0.7963], ["S", "2e", 0.2537, 0.25, 0.1446], ["S", "2e", 0.4587, 0.25, 0.7228], ["S", "2e", 0.6322, 0.25, 0.5699], ["S", "2e", 0.6399, 0.25, 0.107], ["S", "2e", 0.8554, 0.25, 0.3917]], "relaxed_in": "r²SCAN", "starting_structure": "a calculated one from the Open Quantum Materials Database"}, "values": {"host_band_gap_eV": 1.65, "stable_charges": [0, -1, -2, -3], "further_charges_may_be_stable": true, "transition_levels": [{"charges": "0/-1", "above_valence_band_eV": null, "below_conduction_band_eV": null}, {"charges": "-1/-2", "above_valence_band_eV": 0.85, "below_conduction_band_eV": 0.8}, {"charges": "-2/-3", "above_valence_band_eV": 1.21, "below_conduction_band_eV": 0.44}], "formation_energy_with_fermi_level_at_valence_band_top_eV": {"+1": 2.47, "0": null, "-1": 2.03, "-2": 2.88, "-3": 4.09}, "formation_energy_with_fermi_level_in_mid_gap_eV": 1.21, "growth_for_these_energies": {"favours_the_defect": "most", "chemical_potentials_from_elements_at_0_K_eV": {"Ga": -1.64}, "in_equilibrium_with": ["the phases into which the crystal would decompose, in its place", "solid BiGa₂S₄ from the Materials Project", "solid BiIr₄S₈ (structure by analogy)", "solid Bi₂S₃ from the Materials Project", "solid IrS₂ from the Materials Project"]}, "opposite_growth": {"chemical_potentials_from_elements_at_0_K_eV": {"Ga": -0.88}, "in_equilibrium_with": ["the phases into which the crystal would decompose, in its place", "solid BiGa₂S₄ from the Materials Project", "solid BiIr₄S₈ (structure by analogy)", "solid BiIrS from the Materials Project", "solid Ga₃IrS₃ from our own calculations"], "adds_to_formation_energy_eV": 0.76}, "unpaired_electrons": {"0": 1, "-1": null, "-2": 1, "-3": 0}, "capture_of_a_carrier": {"charge_before": -2, "captures": "hole", "zero_phonon_line_eV": 0.85, "relaxation_energy_eV": 0.18, "mean_phonon_energy_meV": 29, "huang_rhys_factor": 6.3, "classical_barrier_to_nonradiative_capture_eV": 0.61, "emission_peak_if_radiative_eV": 0.67, "emission_width_at_300_K_eV": 0.24}}, "ground_state": {"method": "r²SCAN", "program": "our DFT code", "energy_above_hull_meV_per_atom": 28, "magnetic_order": "none"}, "notes_on_the_results": {"notes": ["Aligned by the mean electrostatic potential, HSE06's valence-band top lies 0.45 eV below r²SCAN's, and its conduction-band bottom 0.24 eV above r²SCAN's, whose gap is 0.96 eV with the supercell's settings. These values leave out spin–orbit coupling, which narrows the ground state's gap by 0.07 eV. Unless it is said below, a deep level stays put while those edges move, so its depth changes by that edge's shift.", "It isn't clear whether one of its orbitals shifts with a band edge from r²SCAN to HSE06, which leaves its acceptor level (between 0.10 and 0.54 eV above the valence-band top) unsettled.", "At a charge of −3, its 4 nearest S (at first 2.26 to 2.35 Å away) move about 0.05 Å outwards. At a charge of −2, with one unpaired electron and 77% of the atoms' spin on one S and three Ir, its 4 nearest S (at first 2.26 to 2.35 Å away) move by up to 0.3 Å outwards. At a charge of −1, with two unpaired electrons and 79% of the atoms' spin on two S and four Ir, its 4 nearest S (at first 2.26 to 2.35 Å away) move by up to 0.3 Å outwards and 0.1 Å inwards. At a charge of 0, with one unpaired electron and 80% of the atoms' spin on one S and two Ir, its 4 nearest S (at first 2.26 to 2.35 Å away) move by up to 0.3 Å outwards and 0.1 Å inwards.", "These energies put the crystal 28 meV per atom above its competing phases of other formulas, which is within the functional's error, so it is taken as level with them, which narrows the chemical potentials' range or fixes them.", "At a charge of −2 the defect can capture a hole from the valence-band top, which frees 0.85 eV. The atoms then move, by 2.3 amu^½ Å in mass-weighted distance, and give 0.18 eV to phonons, so the emission peaks at 0.67 eV. Of that relaxation, 0.06 eV is the correction for the cell's size, mostly for the ions' polarisation beyond it. The motion and its forces are only those within the cell. By the forces that set off that motion, the phonons' mean energy is 29 meV, and so the Huang–Rhys factor is 6.3. That makes the band 0.17 eV wide at half its height in the cold, and 0.24 eV at 300 K. The two states' parabolas cross 0.61 eV up, which is the classical barrier to capture without light. Any error in HSE06's gap passes into these energies. Stiff modes rule the phonons' mean energy, so the Huang–Rhys factor is a lower bound. In our tests in GaN, this method's emission peaks were 0.15 to 0.9 eV too low.", "At a charge of −1 or above, the vacancy's holes can bond the anions around it in many ways. So further starting structures brought those anions together, or moved one towards the empty site. The most promising new structures, if any, were also relaxed in r²SCAN, and count where it finds them clearly lower. A still lower one isn't ruled out. The spin isn't settled, since with no unpaired electrons the charge of −1 lies only about 0.06 eV higher than with two. This method has missed carriers that trap themselves on low-spin Co in its oxides, so it may miss one on Ir here, and a level near a band edge may in truth be deeper.", "These numbers aren't settled, and are only for information. With the Fermi level at the valence-band top, the formation energy came out at 1.49 eV at a charge of 0. Counted from the valence-band top, the runs put the level (0/−1) at 0.55 eV.", "With the Fermi level less than 0.28 eV below the conduction-band bottom its energy is below zero, so it would form until it had pushed the Fermi level back.", "The remaining notes are on the crystal's structure and ground state.", "Spin–orbit coupling narrows the gap in r²SCAN little, if at all. In our tests on such compounds of Pb, Bi or Po, that gap was typically 20 to 30% narrower than HSE06's, which may itself be too wide."], "on_the_method": {"known_error": "This sort of defect wasn't checked systematically, but donors' levels deeper than 0.1 eV were 0.4 eV from measured ones on average, and anion vacancies' 0.6 eV; formation energies were 0.5 eV off for Schottky and Frenkel pairs, nearly all in halides, and a like calculation of neutral oxygen vacancies was 0.8 eV off."}}, "run_times": {"this_property": ["Our DFT code, r²SCAN single point (20 atoms, 24 k-points): 22 s on 4 vCPUs (AMD EPYC).", "Our DFT code, r²SCAN single point (20 atoms, 100 k-points): 16 s on 16 vCPUs (AMD EPYC).", "Our DFT code, HSE06 single point with band energies (20 atoms, 48 k-points, bands at 4 k-points): 3.1 min on 32 vCPUs (AMD EPYC).", "Our DFT code, r²SCAN single point with band energies (20 atoms, 70 k-points, bands at 4 k-points): 10 s on 16 vCPUs (AMD EPYC).", "Our DFT code, r²SCAN DFPT Γ-point phonons, permittivity and Born charges with their ground state (20 atoms, 70 k-points, further k-points of its own for the field's response): 3.5 min on 16 vCPUs (AMD EPYC).", "pydefect, finite-size charge corrections, 44 runs: 2 to 6 s each on 4 vCPUs (AMD EPYC), summing to 2.0 min.", "Its runs, timed or not, include those on the perfect crystal, and any on an element, but not those behind its hull of competing phases."]}}